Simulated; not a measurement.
{"formula": "C18H10Cl2N2O4", "space_group": "P2_1/c", "property": "effective masses", "method": {"name": "r²SCAN+rVV10 without spin–orbit coupling or phonons, as the bare bands' conductivity masses, averaged over each edge's carriers at 300 K", "program": "The DFT code and BoltzTraP2 26.3.1"}, "notes": ["A carrier's mass is the harmonic mean over directions.", "The distance to the next band is the least at one k-point, among the states within 0.1 eV of the edge.", "Values are capped at 50 mₑ. A heavier mass is only rough, and the interpolation's noise can make it far too light.", "Coordinates of k are in the reciprocal axes of the conventional cell."], "caution": "The crystal's structure or ground state is in some doubt; see the notes after the results.", "values": {"electron_mass_mₑ": 6.0, "electron_masses_by_direction_mₑ": {"along b": 2.0, "along a": "over 50", "normal to the ab plane": "over 50"}, "electron_density_of_states_mass_mₑ": 7.9, "effective_density_of_conduction_states_at_300_K_per_cm3": 5.6e+20, "conduction_bottom_at": "zone-boundary point k = (0.5, 0, 0)", "distance_to_the_next_conduction_band_eV": 0.0, "hole_mass_mₑ": 4.7, "hole_masses_by_direction_mₑ": {"along b": 1.7, "at 7° from the normal to the ab plane": 35, "at 7° from a": "over 50"}, "hole_density_of_states_mass_mₑ": 6.9, "effective_density_of_valence_states_at_300_K_per_cm3": 4.6e+20, "valence_top_at": "zone-boundary point k = (0.5, 0, −0.5)", "distance_to_the_next_valence_band_eV": 0.0}, "structure": {"cell": {"a": 12.197, "b": 3.72, "c": 17.51, "beta": 114.03}, "sites": [["C", "4e", 0.0104, 0.1621, 0.4338], ["C", "4e", 0.0149, 0.1682, 0.8626], ["C", "4e", 0.0868, 0.6466, 0.7096], ["C", "4e", 0.1028, 0.5244, 0.0708], ["C", "4e", 0.1972, 0.7105, 0.2147], ["C", "4e", 0.2059, 0.553, 0.147], ["C", "4e", 0.3902, 0.1835, 0.9466], ["C", "4e", 0.4076, 0.0218, 0.0301], ["C", "4e", 0.4874, 0.1446, 0.9205], ["H", "4e", 0.0844, 0.5185, 0.7644], ["H", "4e", 0.1004, 0.0631, 0.8674], ["H", "4e", 0.2447, 0.1872, 0.0176], ["H", "4e", 0.2752, 0.7685, 0.7733], ["H", "4e", 0.2901, 0.0541, 0.6503], ["O", "4e", 0.2958, 0.1589, 0.4067], ["O", "4e", 0.3201, 0.0458, 0.0539], ["N", "4e", 0.1104, 0.1334, 0.5042], ["Cl", "4e", 0.4694, 0.1862, 0.3248]], "relaxed_in": "r²SCAN+rVV10", "starting_structure": "a measured one from the Crystallography Open Database"}, "ground_state": {"method": "r²SCAN+rVV10", "program": "dft", "energy_above_hull_meV_per_atom": 317, "magnetic_order": "none"}, "notes_on_the_results": {"notes": ["The conduction band comes within 0.02 eV of its bottom at the zone-boundary point k = (0.5, 0, −0.5) too.", "Electrons, whose edge lies at the zone-boundary point k = (0.5, 0, 0): 2.01 mₑ along b, 250 along a and 5100 normal to the ab plane, with a harmonic mean of 5.97. Their band comes within 0.02 eV of that edge at the zone-boundary point k = (0.5, 0, −0.5), where the gap counts as direct. Their density-of-states mass, with all bands and valleys, is 7.89 mₑ. Two bands meet at the edge, to within 5 meV.", "Holes, whose edge lies at the zone-boundary point k = (0.5, 0, −0.5): 1.67 mₑ along b, 35.0 at 7° from the normal to the ab plane and 160 at 7° from a, with a harmonic mean of 4.74. Their density-of-states mass, with all bands and valleys, is 6.93 mₑ. Two bands meet at the edge, to within 5 meV.", "The remaining notes are on the crystal's structure and ground state.", "Its volume ends 6% smaller than in the measured structure from which it began. The calculation leaves out thermal and zero-point expansion.", "In our tests on crystals of molecules, so narrow a gap in r²SCAN+rVV10 was typically 25 to 40% narrower than HSE06's, which may itself be too narrow."], "on_the_method": {"known_error": "We have no test on crystals of molecules or on bands as narrow as its electrons' and holes', whose masses depend strongly on the functional, and whose real carriers often hop as small polarons."}}, "run_times": {"this_property": ["r²SCAN+rVV10 single point with band energies, 6 runs (72 atoms, 18 k-points): from 6 s (bands at 1 k-point) to 92 s (bands at 320 k-points) on 16 vCPUs, summing to 3.9 min.", "BoltzTraP2, band interpolation and Boltzmann transport (72 atoms, 6 bands, 125 irreducible k-points): 3 s on 4 vCPUs (Intel Xeon).", "Together these used 62 vCPU-minutes."]}}